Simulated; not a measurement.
{"formula": "Mn2Ru5", "space_group": "C2/c", "property": "magnetic ground state among collinear orders", "method": {"name": "r²SCAN", "program": "dft", "known_error": "On metals of V to Ni other than oxides and halides in our tests, it told rightly whether a magnet has a net moment or is an antiferromagnet in 82 of 96, made strong magnets' net moments 14% too large on average, and gave moments to 13 of 22 that have no magnetic order. Its competing phases and elements may have used any of our builds. Put on one zero, their energies agreed within 0.13 meV per atom in nine of ten, but about one magnetic run in fifty ended in another state."}, "notes": ["The moments are spins alone, and a site's is that within a sphere whose radius is about 0.4 of its atom's shortest bond.", "A label such as Ru1 counts that element's sites, in the structure's order.", "Plain r²SCAN's moments in the antiferromagnetic metals that we tested were about right where the measured ones are large, but 1 to 2 μB too high where those are about 2 μB or less. Plain r²SCAN also gives moments, small or large, to many metals that have no magnetic order."], "caution": "Some of these results are doubtful; see the notes after them.", "structure": {"cell": {"a": 8.942, "b": 4.658, "c": 9.185, "beta": 100.68}, "sites": [["Mn", "8f", 0.0728, 0.0805, 0.3928], ["Ru", "4e", 0, 0.5864, 0.25], ["Ru", "8f", 0.1416, 0.4181, 0.0382], ["Ru", "8f", 0.2168, 0.0799, 0.6755]], "relaxed_in": "r²SCAN", "starting_structure": "a calculated one from the Alexandria database"}, "values": {"magnetic_order": "antiferromagnetic", "kind_of_order_is_decided_in_this_method": true, "net_moment_μB_per_formula_unit": 0.0, "site_moments_μB": {"Mn": [3.3, -3.3], "Ru1": [0.42, -0.42], "Ru2": [0.2, -0.2], "Ru3": [0.21, -0.21]}, "list_of_orders": [{"order": "the ground state's order (spins opposed in none of the Mn–Mn pairs at 2.71 Å, all at 2.74 Å and none at 3.69 Å)", "energy_meV_per_magnetic_atom": -65}, {"order": "spins opposed in all of the Mn–Mn pairs at 2.71 Å, all at 2.74 Å and none at 3.69 Å", "energy_meV_per_magnetic_atom": -47}, {"order": "spins opposed in all of the Mn–Mn pairs at 2.71 Å, all at 2.74 Å and all at 3.69 Å", "energy_meV_per_magnetic_atom": -42}, {"order": "spins opposed in none of the Mn–Mn pairs at 2.71 Å, all at 2.74 Å and all at 3.69 Å", "energy_meV_per_magnetic_atom": -26}, {"order": "parallel spins", "energy_meV_per_magnetic_atom": 0}]}, "ground_state": {"method": "r²SCAN", "program": "dft", "energy_above_hull_meV_per_atom": 56}, "notes_on_the_results": {"notes": ["By their coarse meshes of k-points, the list's energies can be several meV off.", "Spins are opposed in all of the Mn–Mn pairs at 2.66 Å and in none at 2.70 Å. The spins form (1 0 −1) layers 1.0 to 2.5 Å apart, two up and two down.", "This is the lowest state found from 11 collinear starts. The list's distances and energies, per Mn, are from rougher runs with fewer k-points, on the structure relaxed from parallel spins. With the two compared states relaxed and with the full k-points, this state lies 90 meV per Mn below parallel spins. The list leaves out further states, from −17.4 up."]}}